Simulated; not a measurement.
{"film": "amorphous In–Zn oxide (In:Zn = 1:3)", "defect": "an oxygen vacancy", "method": "Plane-wave PAW DFT in VASP 6.6.1, with the potentials In_d, Ga_d_GW, Zn, O and H, at 450 eV, in a periodic amorphous cell of about 72 metal atoms, made self-consistent at the one k-point (¼, ¼, ¼). Each run begins with a rough one in PBEsol, which in a charged cell gives a BRMIX warning, as it starts from neutral atoms. Every run is a single point at a structure that r²SCAN relaxed in our DFT code, in a cell that a learned potential had quenched. A defect's structure is a minimum from a search about one site. It needn't be the lowest there, nor its charge the stable one. The cell has one defect for about 100 O, and a uniform background cancels any charge. Its O are matched to the perfect film's by the least movement, which also names any vacant site, and a distance from the defect is from the nearest of that site and its H. r²SCAN and LAK are meta-GGAs, and HSE06 is a screened hybrid. A hyperfine coupling, as ESR or ENDOR sees it, is between the cell's one unpaired electron and a nucleus, with the atoms at rest, scalar relativity and no spin–orbit coupling. It has an isotropic (Fermi contact) part and a dipolar one, and its principal values include both. The core's polarisation is included for O, and left out for the metals. The nuclear g-factors are 5.586 for ¹H, −0.758 for ¹⁷O, 1.231 for ¹¹⁵In, 1.344 for ⁶⁹Ga and 0.350 for ⁶⁷Zn, from PySCF's table. An atom's spin is that within its own sphere, so the atoms' spins add up to less than one, and H's small sphere holds only about 37% of a neutral H atom's. The spread is the share of the atoms over which the spin lies, by the participation ratio of their spins' sizes. The pattern's standard deviation is that in field of all the ESR lines together, resolved splittings included, from the couplings of all the cell's In, Ga and H, taken as those isotopes, over all directions, at a g of 2 and in a much greater field. It isn't one line's width, and where one nucleus gives most of it, ESR may see separate lines. In, Ga and Zn count as bonded to O within 2.65, 2.35 and 2.5 Å, and to H within 2.45, 2.2 and 2.25, and H to O within 1.3.", "film's_making": "The film is modelled by 7 cubic, periodic and stoichiometric cells of 153 atoms, with no surface and no hydrogen of their own. A learned potential cooled each from a melt, at 30 K/ps from 1,900 to 700 K, at no pressure. Most compositions were cooled more slowly, but those like this one then tend to crystallise. 3 more of this film's cells were dropped for beginning to crystallise. r²SCAN relaxed the cells to zero pressure, though a cube keeps a shear stress of about 1 GPa, and aged them: it put a vacancy (neutral, and +2) or a proton at each O, or a hydride beside each metal atom, relaxed, undid that and relaxed again, and kept any form that was over 0.04 eV lower with no O–O or metal–metal bond. A wider search can still find lower ones. A sputtered or ALD film isn't made so, and its structure may differ.", "known_errors": "Such a form is almost never the stable one, and many sites have none. Of about 2,100, 99% lay over the mean of the two neighbouring charges in HSE06, and a neutral H atom by 1.7 to 3.2 eV. In eight small radicals in r²SCAN, each element's largest principal values were on average within 3% of those of PySCF with all electrons. In another, whose spin lies in a p orbital of O, r²SCAN's isotropic part there was 50% too large, and HSE06's 4%. At a Zn with spin in its d shell, the core's term that is left out can exceed the isotropic coupling. In six defects' cells in r²SCAN, four k-points moved the largest isotropic coupling by at most 3%, though in three the gap closed, so a larger cell, which wasn't tried, might not hold the electron so. LAK's and HSE06's values are at r²SCAN's structure, and would differ at their own. No second code has repeated a film.", "lab_check": "Against the largest principal values at ten nuclei, of interstitial Zn in ZnSe, H in CaF₂, muonium in MgO and the radicals ZnH, GaO and InO, HSE06's median miss was 5%, with eight within 30%, which passes our bars of 15% and three quarters. r²SCAN's was 5%, and LAK's 6%. But the only Ga and In among them, in GaO and InO, were 46 and 68% too small in HSE06, 30 and 44% in r²SCAN, and 10 and 12% in LAK. We found no measured coupling of a vacancy, or in a film.", "series": "Hyperfine couplings: oxygen vacancies in amorphous In–Zn oxide (In:Zn = 1:3)", "cell": {"name": "cell 3, site 77", "atoms_with_no_defect": "In18 Zn54 O81", "side_Å": 12.39, "film's_density_g/cm³": 6.03}, "charge": "+1", "metals_about_the_vacant_site_in_the_perfect_film": "In2Zn2", "atoms_within_4_Å_of_the_defect_or_described_below,_by_their_numbers_in_this_cell,_xyz_in_Å": "the vacant site: 0.00 0.00 0.00; Zn 52: -0.28 -0.61 1.67; Zn 36: -2.21 -0.69 -0.05; O 138: 0.99 0.16 -2.21; In 4: 1.69 -1.42 -1.05; In 0: 1.96 1.44 0.94; O 141: -2.30 1.35 0.19; O 78: 0.80 0.73 2.52; Zn 39: -0.88 2.61 -0.21; O 75: 2.68 -0.54 0.53; O 123: -2.01 -1.03 -2.06; O 132: 0.34 -2.95 -0.95; Zn 46: -0.75 0.13 -3.03; O 106: 0.53 -2.27 2.25; O 87: 0.71 3.09 1.00; Zn 22: -0.40 -3.25 0.91; O 150: -2.15 -2.67 0.26; O 73: 0.25 3.10 -1.72; O 91: -1.74 -0.64 3.08; O 82: 2.86 2.44 -0.66; In 14: 2.05 1.97 -2.60; Zn 49: -0.81 1.00 3.71; In 16: -4.55 1.32 -0.29", "about_this_form": ["In r²SCAN this form's highest filled level lies over the conduction edge or within 0.6 eV of it, so in a larger cell the band may take its electrons."], "electrons": "one more than O²⁻, OH⁻, H⁻ and H₂ need", "spin's_spread": {"r²SCAN": 0.107, "LAK": 0.079, "HSE06": 0.08}, "atom_with_the_most_spin_in_its_sphere": {"r²SCAN": "Zn 52", "LAK": "Zn 52", "HSE06": "Zn 52"}, "nuclei,_which_are_any_H_and_the_atoms_with_the_most_spin_or_contact_density": [{"nucleus": "⁶⁷Zn of atom 52", "neighbours": "O at 1.92, 1.93 and 2.03 Å; nearest metal Zn at 2.59 Å", "from_the_defect_Å": 1.8, "in_the_perfect_film": "O at 1.92, 1.93, 1.95 and 1.99 Å; nearest metal Zn at 2.63 Å", "moved_from_there_Å": 0.13, "spin_in_s,_p_and_d": {"r²SCAN": "0.069 0.055 -0.005", "LAK": "0.083 0.067 -0.010", "HSE06": "0.079 0.060 -0.003"}, "isotropic_coupling_MHz": {"r²SCAN": 320, "LAK": 367, "HSE06": 353}, "principal_values_MHz": {"r²SCAN": [311, 312, 337], "LAK": [356, 357, 388], "HSE06": [343, 344, 373]}}, {"nucleus": "⁶⁷Zn of atom 36", "neighbours": "O at 2.00, 2.05, 2.05 and 2.06 Å; nearest metal Zn at 2.59 Å", "from_the_defect_Å": 2.32, "in_the_perfect_film": "O at 2.04, 2.06, 2.06, 2.15 and 2.17 Å; nearest metal Zn at 2.66 Å", "moved_from_there_Å": 0.21, "spin_in_s,_p_and_d": {"r²SCAN": "0.019 0.019 0.016", "LAK": "0.021 0.023 0.015", "HSE06": "0.023 0.021 0.015"}, "isotropic_coupling_MHz": {"r²SCAN": 85, "LAK": 87, "HSE06": 100}, "principal_values_MHz": {"r²SCAN": [78, 83, 94], "LAK": [80, 84, 99], "HSE06": [92, 97, 110]}}, {"nucleus": "¹⁷O of atom 150", "neighbours_(and_how_many_O_each_metal_has)": "Zn at 1.96 Å (4 O), Zn at 1.99 Å (5 O), Zn at 2.00 Å (4 O), In at 2.34 Å (6 O)", "from_the_defect_Å": 3.44, "in_the_perfect_film": "Zn at 1.96 Å (4 O), Zn at 1.99 Å (5 O), Zn at 2.06 Å (5 O), In at 2.32 Å (6 O)", "moved_from_there_Å": 0.09, "spin_in_s,_p_and_d": {"r²SCAN": "0.005 0.041 0.000", "LAK": "0.005 0.043 0.000", "HSE06": "0.006 0.040 0.000"}, "isotropic_coupling_MHz": {"r²SCAN": -43.6, "LAK": -46.4, "HSE06": -48.0}, "principal_values_MHz": {"r²SCAN": [-35.5, -35.8, -59.5], "LAK": [-38.4, -38.7, -62.0], "HSE06": [-39.7, -39.9, -64.3]}}, {"nucleus": "¹⁷O of atom 141", "neighbours_(and_how_many_O_each_metal_has)": "Zn at 1.94 Å (4 O), Zn at 2.05 Å (4 O), Zn at 2.07 Å (4 O), In at 2.30 Å (5 O)", "from_the_defect_Å": 2.68, "in_the_perfect_film": "Zn at 1.92 Å (4 O), Zn at 2.04 Å (4 O), Zn at 2.06 Å (5 O), In at 2.20 Å (5 O)", "moved_from_there_Å": 0.13, "spin_in_s,_p_and_d": {"r²SCAN": "0.008 0.028 0.000", "LAK": "0.008 0.034 0.000", "HSE06": "0.009 0.027 0.000"}, "isotropic_coupling_MHz": {"r²SCAN": -70.5, "LAK": -73.3, "HSE06": -78.0}, "principal_values_MHz": {"r²SCAN": [-65.1, -65.5, -81.1], "LAK": [-67.3, -67.6, -85.0], "HSE06": [-72.1, -72.4, -89.4]}}, {"nucleus": "¹¹⁵In of atom 4", "neighbours": "O at 2.04, 2.07, 2.08 and 2.10 Å; nearest metal Zn at 3.10 Å", "from_the_defect_Å": 2.45, "in_the_perfect_film": "O at 2.05, 2.12, 2.15, 2.17 and 2.18 Å; nearest metal Zn at 2.92 Å", "moved_from_there_Å": 0.29, "spin_in_s,_p_and_d": {"r²SCAN": "0.006 0.001 0.002", "LAK": "0.004 -0.001 0.002", "HSE06": "0.007 0.002 0.002"}, "isotropic_coupling_MHz": {"r²SCAN": 178, "LAK": 114, "HSE06": 185}, "principal_values_MHz": {"r²SCAN": [175, 175, 185], "LAK": [110, 111, 122], "HSE06": [179, 180, 194]}}, {"nucleus": "¹¹⁵In of atom 16", "neighbours": "O at 2.12, 2.12, 2.13, 2.16 and 2.30 Å; nearest metal Zn at 2.86 Å", "from_the_defect_Å": 4.74, "in_the_perfect_film": "O at 2.12, 2.12, 2.14, 2.15 and 2.20 Å; nearest metal Zn at 2.87 Å", "moved_from_there_Å": 0.01, "spin_in_s,_p_and_d": {"r²SCAN": "0.006 0.001 0.000", "LAK": "0.005 0.001 0.000", "HSE06": "0.006 0.001 0.000"}, "isotropic_coupling_MHz": {"r²SCAN": 200, "LAK": 150, "HSE06": 178}, "principal_values_MHz": {"r²SCAN": [198, 199, 203], "LAK": [148, 148, 154], "HSE06": [176, 177, 182]}}], "ESR_pattern's_standard_deviation_mT": {"whole": {"r²SCAN": 38.8, "LAK": 27.7, "HSE06": 36.4}, "without_the_nucleus_that_adds_most": {"r²SCAN": 32.9, "LAK": 23.0, "HSE06": 31.1}}, "run_times": ["r²SCAN single point with spin, and hyperfine couplings, in VASP (152 atoms): 1,577 s on 16 vCPUs (AMD EPYC).", "LAK single point with spin, and hyperfine couplings, in VASP (152 atoms): 2,873 s on 16 vCPUs (AMD EPYC).", "HSE06 single point with spin, and hyperfine couplings, in VASP (152 atoms): 4,109 s on 32 vCPUs (AMD EPYC)."]}